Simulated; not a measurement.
{"property": "adsorption energy", "adsorbate": "Ti(OMe)4", "adsorbate_name": "tetramethoxotitanium", "adsorbate_formula": "C4H12O4Ti", "surface": "bare NiAl(110)", "series": ["Adsorption of compounds of Ti on bare NiAl(110), changing the ligands", "Adsorption of Ti(OMe)4 on bare silicides and aluminides, changing the compound"], "definition": "The energy of the slab with one adsorbate, less those of the relaxed clean slab and the free adsorbate, so that a negative one means binding. It has no zero-point, thermal or spin–orbit term.", "method": "Plane-wave PAW DFT, with a dipole correction and Gaussian smearing of 0.2 eV, extrapolated to none. r²SCAN+rVV10 relaxed the slabs at a cutoff of 570 eV with a shifted 2×2 mesh, and their energies are single points with a Γ-centred 3×3 mesh. rev-vdW-DF2 and vdW-DF2 each relaxed the lowest structure and its references again, with no search of its own (so a looser form may be lower in it) and with the slab scaled to its own lattice, at 510 eV (570 for vdW-DF2). The free adsorbate is in a box, at Γ with 0.01 eV of smearing, relaxed from a conformer that the learned potential OrbMol chose. The DFT code's cutoffs are the middle of a smooth edge, and its single points have its search for lower electronic states. The slab's runs have no spin, and that with the adsorbate was tested for a magnetic state.", "slab": "The slab was cut from the bulk crystal, with 4 atomic layers. The lowest 2 are held at the bulk's places. Its cell has 32 Ni and 32 Al, and one adsorbate on one side, which is 1.08 per nm².", "search": "The learned potential PET-MAD with D3 and another learned potential proposed poses from 240 starts and 48 further moves. DFT took a few steps in 10 trials, and went on to relax 5. The search was for the whole molecule, and didn't look for its reactions, whose products may lie much lower. Starts were put in contact, so a barrier may lie between the gas and a structure here.", "known_errors": "Against 16 measured energies of NH₃ and small organic molecules on Cu, Ag, Au and Pt, r²SCAN+rVV10 failed our check. It missed them by 0.22 eV on average (31% of their mean), always binding too strongly, and changes between like cases by 0.22 eV (42%). The other methods' errors in the energies were 11% in rev-vdW-DF2, 34% in vdW-DF2 and 55% in RPBE (4 cases). None of those adsorbates had Ti. Against the RPA on its own structures, on Cu, Ru, Mo and TiN, r²SCAN+rVV10 bound molecules more strongly by 0.42 eV on average (44%, in 38 cases), and atoms and radicals by 0.45 eV (12%, in 17). rev-vdW-DF2 did so by 21% and 13%. In 70 random cases, two searches that were at least as thorough as this one differed by over 0.05 eV in five (by up to 1.2 eV, or about 50%), and in a sixth only one of them found a minimum with the molecule whole. So a lower structure is missed in a few per cent or more. In 25 cases, 1.3 to 2 times the area moved the energy by 0.02 eV on average (1%), and 0.19 at most. On ten metallic faces two more held layers moved CO's and O's energies by 0.06 eV on average (2%), and by 0.13 at most.", "notes": ["The energies count from a single molecule, but its vapour can be largely dimers or larger clusters, from which it would bind less strongly."], "adsorption_energy_eV": {"r²SCAN+rVV10": -2.57, "rev-vdW-DF2": -2.23, "vdW-DF2": -1.62}, "agreement": "The 3 functionals agree on the sign. They span 0.95 eV, or 37% of r²SCAN+rVV10's value.", "log10_of_the_desorption_rate_per_s": {"about": "Only an estimate, which takes the binding energy for the barrier. Its prefactor of 1e16 per second is assumed, and could be off by two or three powers of ten. Each 0.1 eV of error in the energy is about another, and r²SCAN+rVV10 mostly binds too strongly, so the true rate is probably higher, and may lie outside the range. A reaction may come first.", "150 °C": {"r²SCAN+rVV10": -15, "range_over_the_functionals": [-15, -3]}, "300 °C": {"r²SCAN+rVV10": -7, "range_over_the_functionals": [-7, 2]}}, "in_r²SCAN+rVV10": {"geometry": {"about": "A bond here is a distance within 0.4 Å of the sum of two covalent radii, or 0.3 Å with H.", "binding": "Its Ti is bonded to 1 Ni of the surface; 3 of its O are each bonded to 1 Al of the surface.", "bonds_to_the_surface": {"adsorbate Ti (which had bonds to 4 O) to surface Ni": {"ang": [2.29], "bond_index_ICOBI": [0.64]}, "adsorbate O (which had bonds to 1 C and 1 Ti) to surface Al": {"ang": [1.84, 1.88, 1.93], "bond_index_ICOBI": [0.46, 0.44, 0.42]}}, "height_of_its_lowest_O_over_the_outermost_Al_and_Ni_ang": 2.06, "its_most_changed_bonds_free_and_adsorbed_ang": {"Ti–O": [[1.804, 2.056], [1.804, 2.021], [1.804, 1.96], [1.804, 1.815]], "C–O": [[1.401, 1.427], [1.401, 1.426], [1.401, 1.421], [1.401, 1.406]]}, "largest_move_in_the_slab_but_for_H_ang": {"Al": 0.23}, "shortest_distance_to_its_periodic_images_ang": 2.66}, "parts_of_the_energy_eV": {"straining_the_slab": 0.4, "straining_the_adsorbate": 2.93, "between_its_periodic_images_without_the_slab": -0.02, "joining_the_two_in_those_shapes": -5.88}, "rVV10's_term_within_the_whole_eV": -0.76, "bader_charges_e": {"net_on_the_adsorbate's_atoms": -0.98, "at_its_closest_bonds_before_and_after": {"adsorbate Ti (which had bonds to 4 O)": [2.26, 2.0], "surface Ni": [-1.81, -2.24], "adsorbate O (which had bonds to 1 C and 1 Ti)": [-1.17, -1.37], "surface Al": [1.51, 1.94]}}, "dipole_of_the_free_adsorbate_debye": 0.04, "work_function_clean_and_covered_eV": [4.87, 3.42], "d_band_centre_of_the_clean_site_from_the_fermi_level_eV": {"Ni": -1.65}, "other_relaxed_structures": [{"binding": "Its Ti is bonded to 1 Ni of the surface; 2 of its O are each bonded to 1 Al of the surface; 1 of its O is bonded to 1 Ni of the surface.", "closest_bonds": ["adsorbate Ti (which had bonds to 4 O) to surface Ni, 2.45 Å", "adsorbate O (which had bonds to 1 C and 1 Ti) to surface Al, 1.85 Å"], "energy_from_the_same_zero_eV": -2.22}], "structure": {"about": "In Å, from the slab's nearest atom, with z along the outward normal.", "cell_ang": [[11.43, 0.0, 0.0], [-5.715, 8.082, 0.0], [0.0, 0.0, 30.0]], "adsorbate": ["Ti -1.52 1.94 1.84", "C 0.83 2.82 3.51", "O -0.53 2.68 3.16", "H 1.45 2.08 2.99", "H 1.19 3.82 3.22", "H 0.95 2.70 4.59", "C -3.78 0.09 2.87", "O -2.87 0.52 1.86", "H -4.00 -0.97 2.73", "H -4.71 0.66 2.81", "H -3.32 0.24 3.85", "C -3.14 4.32 2.96", "O -2.81 3.50 1.85", "H -2.69 5.31 2.84", "H -2.77 3.87 3.88", "H -4.23 4.43 3.02", "C -0.05 -0.53 2.88", "O -0.17 0.39 1.80", "H 0.90 -1.07 2.79", "H -0.87 -1.26 2.85", "H -0.07 0.02 3.82"], "nearest_atoms_of_the_slab": ["Al 0.00 0.00 0.00", "Al -2.88 4.05 0.05", "Al -2.92 0.04 -0.01", "Ni -1.36 2.09 -0.45", "Ni -4.42 2.06 -0.44", "Ni 1.43 2.07 -0.41", "Al -5.78 0.02 -0.21", "Ni -4.31 -1.97 -0.39", "Al 0.00 4.11 -0.21", "Ni 1.43 -2.01 -0.38", "Ni -1.48 -1.98 -0.40", "Ni -1.48 6.08 -0.39", "Al -5.77 4.11 -0.18", "Al 2.85 0.03 -0.19", "Al 2.83 4.09 -0.18"]}}, "as_the_other_functionals_relaxed_it": {"rev-vdW-DF2": {"lattice_longer_by_percent": 0.8, "bond_from_its_Ti_to_Ni_ang": 2.31}, "vdW-DF2": {"lattice_longer_by_percent": 2.8, "bond_from_its_Ti_to_Ni_ang": 2.36}}, "orbital_levels_from_the_vacuum_eV": {"about": "An empty level within 1.2 eV of the vacuum is left out.", "r²SCAN+rVV10": {"free_adsorbate": {"highest_filled": -6.44, "lowest_empty": -1.54}}}, "runs_below": "They are those on the slab with its adsorbate, and any that ran out of memory. The references' had like inputs, and are left out with their warnings. The first steps were stopped after six on purpose, which the DFT code can call a failure.", "run_times": ["run in the DFT code that needed more memory: 54 s on 8 vCPUs (AMD EPYC).", "relaxations with a learned potential, and not DFT (85 atoms): 47 s on one shared H100.", "search for poses with the learned potential PET-MAD-S 1.6.0 and D3 (85 atoms): 1,141 s on 16 vCPUs (AMD EPYC).", "r²SCAN+rVV10 first steps from several poses in the DFT code, 3 runs (85 atoms): 727 to 1,280 s each on 8 vCPUs (Intel Xeon).", "r²SCAN+rVV10 relaxation, 5 runs (85 atoms): 52 to 876 s each on 8 vCPUs (AMD EPYC, Intel Xeon).", "r²SCAN+rVV10 single point (85 atoms): 952 s on 16 vCPUs (Intel Xeon).", "r²SCAN+rVV10 single point, 3 runs (85 atoms): 329 to 1,143 s each on 8 vCPUs (AMD EPYC, Intel Xeon).", "rev-vdW-DF2 relaxation (85 atoms): 598 s on 8 vCPUs (AMD EPYC).", "rev-vdW-DF2 single point (85 atoms): 147 s on 8 vCPUs (Intel Xeon).", "vdW-DF2 relaxation (85 atoms): 1,598 s on 8 vCPUs (Intel Xeon).", "vdW-DF2 single point (85 atoms): 101 s on 8 vCPUs (Intel Xeon)."]}